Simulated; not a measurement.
{"formula": "Pd14AgAu", "space_group": "Amm2", "property": "band gap", "method": {"name": "HSE06, without phonons or spin–orbit coupling", "program": "dft", "known_error": "In our tests HSE06 closed several narrow gaps, of up to 0.3 eV, and an optical one of 0.75 eV. A zero can also be false where the real crystal has a lower symmetry."}, "caution": "The crystal's structure or ground state is in some doubt; see the notes after the results.", "structure": {"cell": {"a": 9.162, "b": 5.543, "c": 9.623}, "sites": [["Pd", "2a", 0, 0, 0], ["Pd", "2a", 0, 0, 0.5], ["Pd", "4c", 0.2482, 0, 0.1653], ["Pd", "4c", 0.2488, 0, 0.6652], ["Pd", "4d", 0, 0.2499, 0.2498], ["Pd", "4e", 0.5, 0.2498, 0.0811], ["Pd", "8f", 0.2469, 0.2498, 0.4164], ["Ag", "2b", 0.5, 0, 0.3313], ["Au", "2b", 0.5, 0, 0.8314]], "relaxed_in": "r²SCAN", "starting_structure": "a calculated one from the Alexandria database"}, "values": {"band_gap_eV": 0.0}, "ground_state": {"method": "r²SCAN", "program": "dft", "energy_above_hull_meV_per_atom": 23, "band_gap_eV": 0.0, "band_gap_with_spin_orbit_eV": 0.0, "magnetic_order": "ferromagnetic"}, "notes_on_the_results": {"notes": ["Neither spin has a gap at the Fermi level in HSE06.", "The remaining notes are on the crystal's structure and ground state.", "DFT often gives a metal weak moments that the real one lacks, so this one's may not be real."]}, "run_times": {"this_property": ["HSE06 single point with band energies (16 atoms, 75 k-points, bands at 14 k-points, spin-polarised): 5.9 min on 16 vCPUs (AMD EPYC).", "HSE06 single point (16 atoms, 75 k-points, spin-polarised): 3.8 min on 16 vCPUs (Intel Xeon).", "Together these used 2.6 vCPU-hours."]}}